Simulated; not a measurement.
{"formula": "SrNbO2N", "space_group": "Ima2", "property": "Seebeck coefficient against doping and temperature", "of": {"carriers": "holes"}, "method": {"name": "Boltzmann equation at a constant relaxation time, on r²SCAN's bands with spin–orbit coupling", "program": "The DFT code and BoltzTraP2 26.3.1", "known_error": "In our only tests with gaps over 1 eV in r²SCAN, on three oxides and TiCoSb, whose gaps reach 2.2 eV, it fell short of all 14 measured coefficients, typically by a third."}, "notes": ["BoltzTraP2 interpolated the bands from 470 k-points that symmetry leaves distinct, and misses further points near the edges by about 1 meV.", "Each mass is that of one parabolic band with as many holes and the same conductivity or Seebeck coefficient.", "While one sign of carrier conducts, the coefficient depends on how the relaxation time changes with energy, and not on its length. The second set of values has scattering in proportion to the density of states, which in doped crystals missed measurements by more, nearly always falling short, and sometimes had the wrong sign.", "Doping only moves the Fermi level in the static crystal's bands, which is crude at 10²¹ per cm³. Phonon drag and polarons are left out, and whether the crystal can be so doped or so heated isn't calculated.", "The remaining notes are on the crystal's structure and ground state.", "The gap in r²SCAN is typically 20 to 30% too narrow, by our tests."], "caution": "Some of these results are doubtful; see the notes after them.", "structure": {"cell": {"a": 7.995, "b": 5.768, "c": 5.832}, "sites": [["Sr", "4a", 0, 0, 0], ["Nb", "4b", 0.25, 0.0134, 0.5003], ["O", "4a", 0, 0, 0.4517], ["O", "4b", 0.25, 0.7204, 0.6688], ["N", "4b", 0.25, 0.2218, 0.7397]], "relaxed_in": "r²SCAN", "starting_structure": "a calculated one from the Open Quantum Materials Database"}, "values": {"net_doping_per_cm3": [1e+18, 1e+19, 1e+20, 1e+21], "seebeck_coefficient_microvolt_per_K": {"300 K": [677, 479, 284, 108], "600 K": [750, 551, 353, 159], "900 K": [781, 583, 385, 186]}, "seebeck_coefficient_with_scattering_by_density_of_states_microvolt_per_K": {"300 K": [629, 431, 241, 97], "600 K": [735, 537, 341, 163], "900 K": [782, 584, 386, 194]}, "seebeck_coefficient_by_axis_microvolt_per_K": {"a": {"300 K": [633, 435, 236, 49], "600 K": [687, 490, 291, 96], "900 K": [764, 567, 371, 205]}, "b": {"300 K": [668, 470, 276, 97], "600 K": [731, 533, 335, 136], "900 K": [765, 567, 368, 171]}, "c": {"300 K": [680, 482, 286, 110], "600 K": [752, 554, 356, 162], "900 K": [783, 585, 386, 187]}}, "conductivity_over_relaxation_time_1e18_per_ohm_m_s": {"300 K": [0.02, 0.2, 2.0, 19], "600 K": [0.019, 0.19, 1.9, 18], "900 K": [0.018, 0.18, 1.8, 17]}, "conductivity_over_relaxation_time_by_axis_1e18_per_ohm_m_s": {"a": {"300 K": [0.0015, 0.015, 0.14, 0.83], "600 K": [0.00091, 0.009, 0.087, 0.61], "900 K": [0.00069, 0.0069, 0.067, 0.55]}, "b": {"300 K": [0.006, 0.06, 0.59, 5.3], "600 K": [0.0051, 0.051, 0.5, 4.5], "900 K": [0.0044, 0.044, 0.44, 4.0]}, "c": {"300 K": [0.053, 0.53, 5.3, 50], "600 K": [0.051, 0.51, 5.0, 49], "900 K": [0.049, 0.49, 4.9, 48]}}, "fermi_level_below_the_valence_band_top_eV": {"300 K": [-0.14, -0.08, -0.02, 0.08], "600 K": [-0.33, -0.21, -0.09, 0.06], "900 K": [-0.54, -0.36, -0.18, 0.03]}, "conductivity_mass_in_electron_masses": {"300 K": [1.4, 1.4, 1.4, 1.5], "600 K": [1.5, 1.5, 1.5, 1.6], "900 K": [1.6, 1.6, 1.6, 1.6]}, "seebeck_mass_in_electron_masses": {"300 K": [4.2, 4.2, 4.2, 3.9], "600 K": [3.6, 3.6, 3.6, 3.3], "900 K": [3.1, 3.1, 3.1, 2.8]}, "highest_power_factor_over_relaxation_time_1e10_W_per_m_K2_s": {"300 K": 24, "600 K": 46, "900 K": 60}, "doping_at_that_power_factor_per_cm3": {"300 K": 5e+20, "600 K": 9e+20, "900 K": 1e+21}, "seebeck_coefficient_at_that_power_factor_microvolt_per_K": {"300 K": 151, "600 K": 171, "900 K": 186}, "gap_of_these_bands_eV": 1.88}, "ground_state": {"method": "r²SCAN", "program": "dft", "energy_above_hull_meV_per_atom": 0, "magnetic_order": "none"}, "notes_on_the_results": {"notes": ["The bands have a gap of 1.88 eV, against a gap of 1.89 eV without spin–orbit coupling.", "Within 0.3 eV of their top, the valence bands have maxima at a point near k = (0.01, 0.16, 0) (2 valleys, in one spin–orbit branch) and at Γ (one valley, in one spin–orbit branch, 0.01 eV lower). Here k is in the reciprocal axes of the conventional cell. Valleys with a barrier of under 15 meV between them count as one. Where the coupling parts the spins, a valley that is named for a point may lie beside it.", "The values without an axis are for grains of all orientations side by side. It can conduct under 5% as well along a as it does at best, so the coefficient there is of little use.", "The highest power factor is sought among the dopings of 10¹⁷ to 10²¹ per cm³ that give the coefficient the carriers' own sign, and leave the Fermi level within 0.5 eV of the gap. At 900 K it is still rising at one of those limits."]}, "run_times": {"this_property": ["r²SCAN+SOC single point with band energies, 3 runs (10 atoms, 4×4×4 k-mesh): from 14 s (bands at 58 k-points) to 34 s (bands at 250 k-points) on 16 vCPUs (AMD EPYC), summing to 79 s.", "BoltzTraP2, band interpolation and Boltzmann transport (10 atoms, 14 bands, 470 irreducible k-points): 10 s on 4 vCPUs (AMD EPYC).", "BoltzTraP2, band interpolation and search for valleys (10 atoms, 14 bands, 470 irreducible k-points): 4 s on 4 vCPUs (AMD EPYC).", "Together these used 22 vCPU-minutes."]}}